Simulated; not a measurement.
{"series": "The electrons' wind on dissolved Co in conductors for wiring", "what_changes": "the conductor, and the jump where it has several", "about": "These values are gathered from the members' own records, and the series may have further members that aren't given here. A pair of members is compared in the methods that have both. The methods disagree on it if two put it in opposite orders, each by more than any stated margin, and it's otherwise too close to tell if one is within that margin. Signs are counted likewise. A percentage is null where the mean size is within the margin. Agreement between methods doesn't show that they're right.", "quantities": [{"quantity": "the wind's coefficient K, in µΩ·cm, for a current along the jump", "methods_and_checks": ["By our own script, with one relaxation time, on Hamiltonians from plane-wave PAW DFT, for a named jump into a vacancy in the bulk. K is the current's work over the whole jump, divided by the jump's length, the charge e and the current density. It's negative where the atom is pushed along the electrons' flow, towards the anode, and K over the metal's resistivity is the wind's part of this jump's effective charge Z*. The field's direct force isn't in it. An element's measured Z* combines all the jumps that carry it through the crystal, and a solute's also has the flow of vacancies around it. This method missed its lab check. Against 14 firmly measured effective charges times resistivities, nearly all in noble or simple metals, the main method had the wrong sign in 1 (sodium, whose cold cell distorted), and erred by a factor of 1.7 on average, with a wrong sign counted as tenfold. Against 14 less certain ones it had the wrong sign in 4, and the factor was 3.3. In transition metals its sign was wrong in 3 of 4. Most measurements include the direct force, and laboratories differ severalfold. We found none for Ru, Mo, Rh, Ir, W or a compound."], "members": [{"member": "Co's jump of 2.53 Å along [0 0.5 0.5] in Cu", "r²SCAN": -122.0, "PBEsol": -461.0, "RPBE": -256.0}, {"member": "Co's jump of 2.64 Å along [0.33 0.67 0.5] in Ru", "note": "With its copies this jump leads through the whole crystal. For a current along c, r²SCAN gives 148. For a current across c, r²SCAN gives 140. K's real sign may be the opposite, since this method often had the wrong sign against the few, uncertain measurements in transition metals. In r²SCAN the atom's d shell abruptly changes its filling, so K is rough. The straight line between two Hamiltonians is an assumption, and these runs can't say whether a real atom has such states. The functionals differ widely here. A magnetic defect's scattering depends on how near each puts its spin-split levels to the Fermi level, so the first one's value is no surer than the others'.", "r²SCAN": 145.0, "PBEsol": 92.0, "RPBE": 125.0}, {"member": "Co's jump of 2.69 Å along [0 0.5 0.5] in Rh", "note": "K's real sign may be the opposite, since this method often had the wrong sign against the few, uncertain measurements in transition metals. In r²SCAN the atom's d shell abruptly changes its filling, so K is rough. The straight line between two Hamiltonians is an assumption, and these runs can't say whether a real atom has such states. In r²SCAN and RPBE two of its states lie within 0.01 eV at the start or the middle, which is too close to rank surely. The other would give another K, since each state feels its own force, and a switch has a share too. In RPBE a start from free atoms ended in that other state. ", "r²SCAN": 64.0, "PBEsol": 45.0, "RPBE": 63.0}, {"member": "Co's jump of 2.70 Å along [1 1 0] in Ru", "note": "With its copies this jump leads only within layers. K's real sign may be the opposite, since this method often had the wrong sign against the few, uncertain measurements in transition metals. The functionals differ widely here. A magnetic defect's scattering depends on how near each puts its spin-split levels to the Fermi level, so the first one's value is no surer than the others'.", "r²SCAN": 34.0, "PBEsol": 44.0, "RPBE": 74.0}, {"member": "Co's jump of 2.72 Å along [0 0.5 0.5] in Ir", "r²SCAN": 40.0, "PBEsol": 29.0, "RPBE": 47.0}, {"member": "Co's jump of 2.86 Å along [0.5 0.5 0.5] in Ta", "note": "K's real sign may be the opposite, since this method often had the wrong sign against the few, uncertain measurements in transition metals. In r²SCAN the atom's d shell abruptly changes its filling, so K is rough. The straight line between two Hamiltonians is an assumption, and these runs can't say whether a real atom has such states. ", "r²SCAN": 72.0, "PBEsol": 72.0, "RPBE": 80.0}, {"member": "Co's jump of 2.74 Å along [0.5 0.5 0.5] in W", "note": "K's real sign may be the opposite, since this method often had the wrong sign against the few, uncertain measurements in transition metals. In r²SCAN the atom's d shell abruptly changes its filling, so K is rough. The straight line between two Hamiltonians is an assumption, and these runs can't say whether a real atom has such states. The functionals differ widely here. A magnetic defect's scattering depends on how near each puts its spin-split levels to the Fermi level, so the first one's value is no surer than the others'.", "r²SCAN": -54.0, "PBEsol": -195.0, "RPBE": -126.0}, {"member": "Co's jump of 2.83 Å along [0 0.5 0.5] in Al", "note": "In r²SCAN the atom's d shell abruptly changes its filling, so K is rough. The straight line between two Hamiltonians is an assumption, and these runs can't say whether a real atom has such states. The functionals differ widely here. A magnetic defect's scattering depends on how near each puts its spin-split levels to the Fermi level, so the first one's value is no surer than the others'.", "r²SCAN": -438.0, "PBEsol": -663.0, "RPBE": -712.0}, {"member": "Co's jump of 2.86 Å along [0.5 0.5 0.5] in Nb", "note": "K's real sign may be the opposite, since this method often had the wrong sign against the few, uncertain measurements in transition metals. In r²SCAN the atom's d shell abruptly changes its filling, so K is rough. The straight line between two Hamiltonians is an assumption, and these runs can't say whether a real atom has such states. ", "r²SCAN": 75.0, "PBEsol": 67.0, "RPBE": 78.0}, {"member": "Co's jump of 2.58 Å along [0.5 0.5 0.5] in V"}, {"member": "Co's jump of 2.77 Å along [0 0.5 0.5] in Pd"}, {"member": "Co's jump of 2.79 Å along [0 0.5 0.5] in Pt"}, {"member": "Co's jump of 2.90 Å along [0 0.5 0.5] in Ag", "note": "In r²SCAN, PBEsol and RPBE the atom's d shell abruptly changes its filling, so K is rough. The straight line between two Hamiltonians is an assumption, and these runs can't say whether a real atom has such states. The functionals differ widely here. A magnetic defect's scattering depends on how near each puts its spin-split levels to the Fermi level, so the first one's value is no surer than the others'.", "r²SCAN": -117.0, "PBEsol": -361.0, "RPBE": -154.0}, {"member": "Co's jump of 2.92 Å along [0 0.5 0.5] in Au", "note": "In r²SCAN, PBEsol and RPBE the atom's d shell abruptly changes its filling, so K is rough. The straight line between two Hamiltonians is an assumption, and these runs can't say whether a real atom has such states. In r²SCAN and RPBE two of its states lie within 0.01 eV at the start or the middle, which is too close to rank surely. The other would give another K, since each state feels its own force, and a switch has a share too. In r²SCAN and RPBE a start from free atoms ended in that other state. The functionals differ widely here. A magnetic defect's scattering depends on how near each puts its spin-split levels to the Fermi level, so the first one's value is no surer than the others'.", "r²SCAN": -34.0, "PBEsol": -205.0, "RPBE": -51.0}]}]}